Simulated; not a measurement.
{"formula": "BaMg2As2", "space_group": "P-3m1", "property": "point defect", "of": {"defect": "C on As's site"}, "method": {"name": "HSE06 supercell at one k-point, with the atoms held where r²SCAN+rVV10 left them after a search in PBEsol, and corrected for its size", "program": "VASP 6.6.1, with our DFT code for the band gap and the permittivities, and pydefect 0.10.1 for the correction", "known_error": "Only two deep acceptors' levels were checked, which were 0.06 and 0.13 eV deeper than measured."}, "notes": ["Charges from +3 to −1 were calculated, in a supercell of 50 atoms whose images lie 10.9 Å apart. There, at one mean-value k-point, away from Γ, VASP relaxed 17 defect structures with PBEsol, and then, with r²SCAN+rVV10, the best at each charge that the defect held. A relaxation stops, often at its first step in the second functional, once it is predicted to gain under 4 meV more in the first or 8 meV in the second, and that gain is counted. One that runs out of steps may have up to 50 meV left. The size correction (after Kumagai and Oba) uses a static permittivity of 13.5 to 15.6 by axis.", "Each charge's spin was chosen at a k-point that splits degenerate levels, and in PBEsol unless another came close there, so a higher one may be the true one. Only the nearest neighbours are listed, so longer bonds may be left out.", "The remaining notes are on the crystal's structure and ground state.", "The gap in r²SCAN+rVV10 is typically 20 to 30% too narrow, by our tests."], "caution": "Some of these results are doubtful; see the notes after them.", "structure": {"cell": {"a": 4.47, "c": 7.724}, "sites": [["Ba", "1a", 0, 0, 0], ["Mg", "2d", "1/3", "2/3", 0.3772], ["As", "2d", "1/3", "2/3", 0.7265]], "relaxed_in": "r²SCAN+rVV10", "starting_structure": "a calculated one from the Materials Project"}, "values": {"host_band_gap_eV": 1.67, "stable_charges": [1, 0, -1], "transition_levels": [{"charges": "+1/0", "above_valence_band_eV": 0.0, "below_conduction_band_eV": 1.67}, {"charges": "0/-1", "above_valence_band_eV": 0.56, "below_conduction_band_eV": 1.11}]}, "ground_state": {"method": "r²SCAN+rVV10", "program": "our DFT code", "energy_above_hull_meV_per_atom": 0, "magnetic_order": "none"}, "notes_on_the_results": {"notes": ["VASP then ran HSE06 on four of the defect's structures and on the perfect cell, with the atoms held. Those are the states that were stable in r²SCAN or might become so, and the hybrid hasn't tested any other charge. The valence-band top is the perfect cell's highest level, moved by r²SCAN's step from its k-point to the true top, and the gap of 1.7 eV is HSE06's by our DFT code.", "As the Fermi level rises through the gap, the defect's charge goes from +1 to 0, then −1. (+1/0) lies 0.00 eV above the valence-band top and 1.67 eV below the conduction-band bottom. (0/−1) lies 0.56 eV above the valence-band top and 1.11 eV below the conduction-band bottom.", "Counting from the valence-band top, the study from r²SCAN+rVV10's energies, in the same gap, has (0/−1) at 0.56 eV.", "At a charge of −1, it has 4 Mg at 2.26 to 2.36 Å and 3 Ba at 3.32 to 3.38 Å, where As had 4 Mg at 2.70 Å and 3 Ba at 3.34 Å. At a charge of 0, with one unpaired electron and 68% of the atoms' spin on one C, it has 4 Mg at 2.29 to 2.35 Å and 2 Ba at 3.51 Å, where As had 4 Mg at 2.70 Å and 3 Ba at 3.34 Å (of which 1 Ba is now 3.54 Å away), and lies 0.3 Å off the site. At a charge of +1, with two unpaired electrons and 68% of the atoms' spin on one C, it has 4 Mg at 2.33 to 2.41 Å, where As had 4 Mg at 2.70 Å and 3 Ba at 3.34 Å (of which 3 Ba are now 3.66 to 3.75 Å away), and lies 0.4 Å off the site.", "The level (+1/0) lies so near the valence-band top that the charge +1 may not be stable."]}, "run_times": {"this_property": ["Our DFT code, r²SCAN single point, 2 runs (5 atoms): 5 s (75 k-points) and 10 s (375 k-points) on 4 vCPUs (AMD EPYC).", "Our DFT code, r²SCAN single point with band energies, 4 runs (5 atoms): from 6 s (75 k-points, bands at 12 k-points) to 11 s (75 k-points, bands at 68 k-points) on 4 vCPUs (AMD EPYC), summing to 33 s.", "Our DFT code, HSE06 single point with band energies (5 atoms, 144 k-points, bands at 1 k-point): 24 s on 16 vCPUs (AMD EPYC).", "Our DFT code, r²SCAN DFPT Γ-point phonons, permittivity and Born charges with their ground state (5 atoms, 144 k-points, 320-point k-mesh for the density and further k-points of its own for the field's response): 25 s on 16 vCPUs (AMD EPYC).", "pydefect, finite-size charge corrections, 28 runs: 2 to 3 s each on 4 vCPUs, summing to 61 s.", "Its runs, timed or not, include those on the perfect crystal, and the semilocal search for the defect's structures."]}}